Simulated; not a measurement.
{"material": "PtSTe on HfSeS", "family": "stacked monolayers of transition-metal dichalcogenides", "design": {"first": "HfSeS", "second": "PtSTe"}, "what": "The band offsets of one monolayer on another. The barrier for an electron is the second sheet's conduction edge less the first's, and for a hole the first's valence edge less the second's. Where a sheet's two faces are of different elements, the one named last faces the other sheet. A polar sheet's free structure may be given either way up. No sheet's stability was tested. Structures are Cartesian, in Å.", "method": "Each free sheet is relaxed in r²SCAN+rVV10 within its structure type, after a rough relaxation in PBEsol. Its band edges against the vacuum are HSE06's, with r²SCAN's shift by spin–orbit coupling. A slightly strained common cell, relaxed in r²SCAN+rVV10, adds the dipole that joining makes. It stands for a twisted or incommensurate stack, on which the spacing and binding depend. The sheets' mixing of states and screening of each other are left out, as are excitons, and an alloy is one ordered cell. All is in VASP, without spin polarisation.", "check_against_measurements": {"summary": "Five measured barriers for electrons, all between dichalcogenides of Mo, W or Pt, were missed by 0.07 eV on average, and the difference between two that share a sheet by 0.13 eV, against 0.29 for predicting no change. Three are differences of excitons' energies that neglect their binding, so are probably too small (Baranowski 2017, Catanzaro 2023, Zhao 2024), one is converted from a valence offset (Li 2021, with Goryca 2019's gaps), and the only one from tunnelling spectra was missed by 0.26 eV (Zhang 2025). No polar sheet, no sheet of Zr, Hf or Pd, and no gap or binding energy was checked.", "properties": {"barrier for electrons": {"bar": "missed, with only five measured junctions and four independent changes, where it asks for six of each (their error in a change was 0.13 eV, against 0.29 for predicting none)", "least_change_taken_as_resolved": "0.3 eV"}}, "failed": {"barrier for holes": "an error in a change of 1.12 eV, against a bar of 0.35 and 1.07 for predicting no change, mostly through three doubtful measurements among nine"}}, "first": {"name": "HfSeS", "formula": "HfSeS", "structure_type": "octahedra, like CdI₂", "edges_against_the_facing_vacuum_eV": {"r2SCAN": {"valence": -6.076, "conduction": -4.917}, "HSE06": {"valence": -6.325, "conduction": -4.769}, "HSE06_with_spin_orbit_shift": {"valence": -6.178, "conduction": -4.767}}, "edges_in_this_cell's_zone": ["Γ", "M"], "gap_eV": 1.411, "least_direct_gap_eV": 2.289, "vacuum_rise_from_far_to_facing_side_eV": -0.069, "before_relaxing": {"symbols": ["S", "Hf", "Se"], "cell": [[3.6465, 0.0, 0.0], [-1.82325, 3.157962, 0.0], [0.0, 0.0, 17.129279]], "positions": [[-0.0, 2.105308, 7.0], [0.0, 0.0, 8.438812], [1.82325, 1.052654, 10.129279]]}, "relaxed": {"symbols": ["S", "Hf", "Se"], "cell": [[3.689182, 0.0, 0.0], [-1.844591, 3.194925, 0.0], [0.0, 0.0, 16.992775]], "positions": [[-0.0, 2.12995, 7.0], [-0.0, 0.0, 8.385896], [1.844591, 1.064975, 9.992775]]}}, "second": {"name": "PtSTe", "formula": "PtTeS", "structure_type": "octahedra, like CdI₂", "edges_against_the_facing_vacuum_eV": {"r2SCAN": {"valence": -4.989, "conduction": -3.911}, "HSE06": {"valence": -5.158, "conduction": -3.717}, "HSE06_with_spin_orbit_shift": {"valence": -4.976, "conduction": -3.746}}, "edges_in_this_cell's_zone": ["Γ", "K"], "gap_eV": 1.23, "least_direct_gap_eV": 1.786, "vacuum_rise_from_far_to_facing_side_eV": -1.621, "before_relaxing": {"symbols": ["S", "Pt", "Te"], "cell": [[3.4463, 0.0, 0.0], [-1.72315, 2.984583, 0.0], [0.0, 0.0, 17.243592]], "positions": [[-0.0, 1.989722, 7.0], [0.0, 0.0, 8.359818], [1.72315, 0.994861, 10.243592]]}, "relaxed": {"symbols": ["S", "Pt", "Te"], "cell": [[3.755893, 0.0, 0.0], [-1.877947, 3.252699, 0.0], [0.0, 0.0, 16.6527]], "positions": [[-0.0, 2.168466, 7.0], [-0.0, 0.0, 8.208981], [1.877947, 1.084233, 9.6527]]}}, "alignment": "type II, with electrons in HfSeS and holes in PtSTe, 0.36 eV apart", "barriers_from_first_into_second_eV": {"electron": 0.867, "hole": -1.048}, "stack": {"principal_strains": [[0.0091, 0.0091], [-0.0088, -0.0088]], "spacing_A": 3.563, "rigid_binding_meV_per_A2": 14.31, "rise_of_second_sheet_by_the_dipole_eV": -0.154, "before_relaxing": {"symbols": ["S", "Hf", "Se", "S", "Hf", "Se", "S", "Hf", "Se", "S", "Hf", "Se", "S", "Hf", "Se", "S", "Hf", "Se", "S", "Hf", "Se", "S", "Pt", "Te", "S", "Pt", "Te", "S", "Pt", "Te", "S", "Pt", "Te", "S", "Pt", "Te", "S", "Pt", "Te", "S", "Pt", "Te"], "cell": [[9.849303, 0.0, 0.0], [4.924652, 8.529748, 0.0], [0.0, 0.0, 23.137475]], "positions": [[9.849304, 5.686498, 9.992775], [8.442261, 7.311212, 8.606879], [7.738739, 5.28032, 7.0], [3.517609, 4.467963, 9.992775], [11.959869, 6.092677, 8.606879], [11.256347, 4.061785, 7.0], [7.035217, 3.249428, 9.992775], [5.628174, 4.874141, 8.606879], [4.924652, 2.843249, 7.0], [10.552825, 2.030892, 9.992775], [9.145782, 3.655606, 8.606879], [8.44226, 1.624714, 7.0], [4.22113, 0.812357, 9.992775], [2.814087, 2.437071, 8.606879], [2.110565, 0.406178, 7.0], [12.663391, 8.123569, 9.992775], [6.331695, 1.218535, 8.606879], [10.552826, 7.717391, 7.0], [6.331696, 6.905034, 9.992775], [0.0, 0.0, 8.606879], [4.221131, 6.498855, 7.0], [10.159304, 5.856499, 16.137475], [11.566347, 7.481212, 14.928494], [9.455782, 7.887391, 13.484775], [9.455782, 2.200893, 16.137475], [10.862825, 3.825606, 14.928494], [8.75226, 4.231785, 13.484775], [6.641695, 4.637963, 16.137475], [8.048739, 6.262677, 14.928494], [5.938173, 6.668856, 13.484775], [5.938173, 0.982357, 16.137475], [7.345217, 2.607071, 14.928494], [5.234651, 3.01325, 13.484775], [3.124087, 3.419428, 16.137475], [4.53113, 5.044141, 14.928494], [12.269868, 5.45032, 13.484775], [7.345217, 8.293569, 16.137475], [3.827608, 1.388535, 14.928494], [1.717043, 1.794714, 13.484775], [13.676912, 7.075034, 16.137475], [0.31, 0.17, 14.928494], [8.048738, 0.576179, 13.484775]]}, "relaxed": {"symbols": ["S", "Hf", "Se", "S", "Hf", "Se", "S", "Hf", "Se", "S", "Hf", "Se", "S", "Hf", "Se", "S", "Hf", "Se", "S", "Hf", "Se", "S", "Pt", "Te", "S", "Pt", "Te", "S", "Pt", "Te", "S", "Pt", "Te", "S", "Pt", "Te", "S", "Pt", "Te", "S", "Pt", "Te"], "cell": [[9.849303, 0.0, 0.0], [4.924652, 8.529748, 0.0], [0.0, 0.0, 23.219638]], "positions": [[9.85003, 5.687939, 9.972765], [8.442815, 7.311422, 8.590838], [7.740431, 5.279302, 7.000837], [3.521811, 4.466538, 9.968193], [11.959538, 6.092793, 8.590795], [11.255943, 4.062627, 7.001241], [7.035781, 3.247301, 9.970952], [5.628232, 4.872941, 8.590657], [4.925255, 2.843125, 7.0], [10.549021, 2.030958, 9.963018], [9.145216, 3.655512, 8.590886], [8.441305, 1.624715, 7.000462], [4.219165, 0.816466, 9.969242], [2.815235, 2.437133, 8.590764], [2.111318, 0.407308, 7.000604], [12.661287, 8.120187, 9.963499], [6.331033, 1.218964, 8.591149], [10.551888, 7.716908, 7.000628], [6.333159, 6.905694, 9.954808], [-0.000276, 0.000247, 8.590518], [4.220458, 6.498198, 7.000768], [10.159974, 5.856797, 16.218205], [11.567246, 7.480438, 14.995686], [9.457592, 7.886875, 13.526858], [9.455701, 2.20215, 16.218987], [10.862315, 3.825257, 14.994439], [8.750673, 4.230168, 13.525607], [6.641664, 4.639244, 16.219246], [8.049439, 6.262864, 14.995679], [5.934874, 6.666689, 13.53846], [5.939925, 0.981527, 16.219638], [7.344431, 2.609083, 14.997002], [5.233093, 3.011965, 13.524774], [3.122192, 3.418219, 16.218752], [4.530027, 5.043167, 14.997413], [12.268715, 5.452219, 13.527122], [7.345447, 8.292822, 16.217814], [3.829336, 1.388298, 14.996934], [1.723009, 1.792614, 13.531679], [13.676767, 7.075349, 16.218906], [0.309423, 0.170595, 14.997525], [8.048622, 0.582336, 13.53149]]}}, "run_times": ["r²SCAN+rVV10 relaxation of a free sheet in VASP, on 9×9 k-points (3 atoms): 1,118 s on 16 vCPUs (AMD EPYC).", "r²SCAN and HSE06 bands of a free sheet in VASP, on 12×12 k-points, 2 runs (3 atoms): 122 to 145 s each on 16 vCPUs (AMD EPYC, Intel Xeon).", "r²SCAN bands of a free sheet with spin–orbit coupling in VASP, on 24×24 k-points, 2 runs (3 atoms): 206 to 318 s each on 16 vCPUs (Intel Xeon).", "r²SCAN+rVV10 relaxation of a free sheet in VASP, on 8×8 k-points (3 atoms): 341 s on 16 vCPUs (Intel Xeon).", "r²SCAN+rVV10 search for the stack's spacing in VASP, on 3×3 k-points (42 atoms): 2,439 s on 16 vCPUs (AMD EPYC).", "r²SCAN+rVV10 relaxation of the stack in VASP, on 3×3 k-points (42 atoms): 2,453 s on 16 vCPUs (Intel Xeon).", "r²SCAN+rVV10 energy and dipole of the stack in VASP, on 3×3 k-points (42 atoms): 456 s on 16 vCPUs (AMD EPYC).", "r²SCAN+rVV10 energy and dipole of the stack's lower sheet in VASP, on 3×3 k-points (21 atoms): 484 s on 16 vCPUs (AMD EPYC).", "r²SCAN+rVV10 energy and dipole of the stack's upper sheet in VASP, on 3×3 k-points (21 atoms): 403 s on 16 vCPUs (Intel Xeon)."]}